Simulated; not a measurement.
{"material": "amorphous SiO₂/largely crystalline HfO₂ with an oxide layer of Tb, at 10.9×10¹⁴ cations/cm²", "family": "thinner and thicker dipole layers between amorphous silica and largely crystalline hafnia", "design": {"dopant": "Tb", "codopant": null, "share": 50, "cations": 12}, "added_cations_1e14_per_cm2": {"Tb": 10.88}, "method": "Learned potentials made this structure. NEP89 quenched the two films, and PET-MAD relaxed them, and then, with every mass set to 25 u, melted the middle of the stack at 5000 K, held it at 3200 K for 4.5 ps, cooled it to 1400 K in 9 ps and then to 100 K, and relaxed it. r²SCAN in our DFT code at 500 eV (PAW, Γ point, dipole correction) then relaxed it for up to 12 steps, towards 0.12 eV/Å. Atoms tagged 0 stayed where the potentials put them, and those tagged 2 moved as one body. The undoped stacks' and crystalline oxides' values were calculated beforehand in our DFT code, with the same PAW files. A threshold shift is the vacuum step of a blank, which is the same stack with a layer of HfO₂, less this stack's. The learned potential is poor for open 4f shells, so it melted Y in place of Tb, and only the DFT relaxation tells the two apart. There Tb is trivalent, with its 4f electrons held in the core, so their levels are left out of the gap. The blank's layer has as many cations as this one. What HSE06 adds to the blank is taken from a blank with eight. No cell was tested for whether bonds still join the silica to the hafnia.", "check_against_measurements": "At this dose the method failed its check. With La, Al and Y, mean shifts from the blank were 0.37 V off, where predicting no shift gives 0.29, though the three came out in the measured order. From the stack with no layer, which wasn't the check's zero, they were 0.20 V off. The measured values were interpolated or scaled from other doses, and the other elements and quantities are unchecked at this one. No measured shift was compared for Tb.", "limits": "There is no silicon channel, gate metal or fixed charge, and the layer was put at the interface by hand. The potentials have no explicit long-range electrostatics. PET-MAD's energies favour large dipoles more than r²SCAN's do, so it probably exaggerates differences between layers. The slab's free faces can set its gap. The melt's height is fixed by an assumed volume for each oxide, which the added thickness mostly repeats.", "note": "This is one small glass. Its step scatters from glass to glass by 0.6 to 1.2 V, depending on the layer, so only the mean of many is a prediction. A state's shares are as our DFT code divides it among the atoms, and another division would give other shares.", "caution": "Some of these results are doubtful; see the notes after them.", "zero_of_the_shifts": "The blank only adds HfO₂ to HfO₂, which should shift nothing, yet its vacuum step lies 0.41 ± 0.05 V from that of the stack with no layer, for an unknown cause. So the zero of these shifts is unsure by about that much, and those from the blank were mostly more negative than the measured ones.", "threshold_shift_of_all_cells_V": {"mean": -0.633, "standard_error": 0.089, "cells": 128, "mean_from_the_stack_with_no_layer": -0.223}, "r2SCAN": {"vacuum_step_hafnia_less_silica_eV": -1.769, "slab_gap_eV": 4.08, "highest_filled_state_shares": {"O": 0.95, "Si": 0.0, "Hf": 0.03, "Tb": 0.02}, "lowest_empty_state_shares": {"O": 0.52, "Si": 0.01, "Hf": 0.37, "Tb": 0.1}, "threshold_shift_V": 0.672, "largest_force_left_eV_per_angstrom": 0.074, "dopants": {"Tb": {"effective_coordination_number": 5.53, "oxygen_bond_angstrom": 2.287, "share_of_its_oxygens_on_Si": 0.37, "share_of_its_oxygens_on_Hf": 0.63}}, "Si_O_Si_bridges": 40, "oxygens_on_one_Si": 16, "O_O_bonds": 0}, "structure_from_the_learned_potentials": {"cell_angstrom": [10.5, 10.5, 31.0], "elements": "O O Si O Si Si Si O O O O Si O O O O O O O Si O Si O Si O Si Si O O Si O Si O O O O O Si O O Si O Si Si O O Si O O O O Si Si O O O Si O Si O O O O O O O O Si O Si Si O O O O O Hf O O Hf Hf Hf O O Hf O O O O O Hf O O Hf Hf Hf Hf O O O O O Hf O Hf O O O Hf O O O O O O O Hf Hf Hf Hf Hf O Hf Hf O O O O O O Hf O O Hf O O O Hf O O Hf O O O O Tb O Tb O O Tb Tb O Tb O O Tb O O O Tb O O O O Tb O O Tb Tb O Tb O Tb", "tags": "101011100100100101101010100100100100001110111010000001001110011101100010112121111111211222211212121111211221211222221111112121111111211112211111111111111111111111111111111111", "positions_angstrom": [[6.307, 3.874, 12.67], [4.858, 1.587, 7.602], [5.215, 7.166, 9.415], [4.294, 5.002, 6.68], [2.754, 4.857, 11.899], [5.442, 3.251, 11.488], [5.793, 3.413, 16.788], [9.667, 4.363, 6.085], [8.791, 8.791, 8.228], [4.918, 1.775, 11.89], [9.619, 6.216, 7.748], [8.195, 3.984, 6.705], [2.7, 0.111, 12.308], [8.882, 0.385, 5.133], [7.023, 5.058, 6.349], [1.934, 3.631, 12.5], [2.601, 3.229, 5.869], [7.383, 3.844, 16.638], [8.511, 4.902, 10.773], [2.325, 1.642, 5.97], [4.945, 10.21, 14.722], [7.65, 1.052, 5.979], [4.835, 4.688, 16.612], [9.894, 7.629, 8.484], [9.29, 4.113, 13.287], [5.708, 5.776, 6.937], [1.197, 8.036, 6.209], [5.571, 2.28, 15.648], [0.794, 8.129, 7.806], [0.125, 5.529, 6.654], [6.339, 8.353, 9.763], [8.999, 10.402, 8.234], [2.305, 1.253, 7.573], [7.411, 10.417, 11.254], [0.942, 1.291, 5.227], [7.701, 0.554, 7.531], [5.988, 5.991, 8.525], [3.509, 1.893, 8.479], [10.315, 6.298, 12.352], [9.462, 0.236, 9.723], [3.863, 0.682, 11.352], [0.524, 9.231, 5.356], [6.295, 9.229, 11.16], [8.761, 0.835, 11.041], [6.865, 0.145, 16.562], [8.339, 3.732, 8.302], [5.456, 0.667, 15.906], [3.242, 3.494, 8.489], [4.696, 9.592, 7.045], [5.389, 7.23, 6.275], [7.774, 2.646, 5.926], [4.857, 0.524, 6.344], [4.173, 8.086, 6.953], [7.802, 6.325, 12.899], [3.883, 7.493, 8.447], [3.593, 0.827, 5.36], [7.904, 3.65, 9.894], [6.293, 3.407, 10.079], [0.76, 6.821, 11.113], [1.544, 5.079, 7.314], [6.196, 0.616, 5.446], [8.919, 6.15, 15.424], [1.818, 5.643, 10.77], [10.16, 7.293, 10.026], [0.556, 6.672, 5.588], [8.521, 2.371, 10.662], [9.826, 0.794, 12.253], [10.387, 0.167, 5.713], [2.803, 8.039, 6.092], [2.924, 4.26, 7.084], [8.938, 5.36, 12.302], [10.269, 0.291, 7.324], [5.124, 2.776, 22.5], [8.529, 1.024, 23.078], [6.122, 4.507, 24.043], [7.824, 4.625, 19.369], [1.847, 6.253, 25.02], [5.096, 6.224, 22.399], [5.56, 6.806, 14.664], [1.666, 5.961, 20.833], [0.542, 8.692, 18.471], [9.14, 4.025, 15.379], [8.04, 7.928, 19.227], [8.493, 7.944, 23.073], [9.532, 1.005, 24.798], [7.727, 2.78, 21.485], [7.942, 0.946, 19.225], [6.12, 1.007, 24.05], [8.318, 2.754, 25.144], [3.176, 8.005, 24.981], [7.01, 6.259, 23.425], [0.632, 3.877, 15.393], [1.811, 7.23, 19.27], [1.847, 9.751, 25.023], [4.067, 7.983, 23.104], [7.01, 2.756, 23.425], [1.839, 2.888, 20.897], [8.316, 6.249, 25.14], [9.699, 2.872, 19.947], [10.103, 6.404, 20.808], [0.547, 1.152, 21.335], [1.052, 9.381, 16.663], [9.534, 4.505, 24.785], [10.428, 7.083, 17.468], [7.316, 9.64, 18.272], [3.172, 1.003, 24.971], [0.095, 2.747, 24.081], [2.296, 9.861, 19.232], [7.01, 9.757, 23.428], [8.524, 4.552, 23.064], [2.604, 6.212, 23.108], [8.315, 9.751, 25.151], [0.094, 6.252, 24.084], [0.094, 9.751, 24.093], [6.119, 8.007, 24.052], [0.807, 4.5, 25.858], [4.055, 4.486, 23.145], [4.135, 1.034, 23.144], [8.383, 2.831, 18.377], [9.146, 4.543, 21.117], [5.153, 6.698, 16.606], [7.5, 6.176, 21.399], [9.532, 8.005, 24.793], [8.796, 7.973, 21.039], [3.174, 4.507, 24.97], [3.054, 8.121, 21.313], [5.459, 9.748, 19.113], [2.566, 9.829, 23.139], [1.45, 4.565, 19.464], [10.46, 9.141, 20.507], [9.955, 0.368, 16.025], [5.069, 9.75, 22.592], [0.807, 1.005, 25.867], [8.933, 1.132, 21.05], [7.837, 9.805, 21.437], [9.59, 9.016, 14.602], [3.396, 4.49, 21.131], [1.846, 2.752, 25.018], [0.806, 7.999, 25.865], [9.169, 1.971, 15.003], [1.801, 10.012, 21.186], [2.405, 2.293, 19.023], [0.586, 4.28, 21.776], [2.642, 2.774, 23.108], [4.161, 4.255, 11.274], [3.861, 8.192, 19.19], [2.064, 8.404, 14.196], [2.934, 9.8, 15.664], [3.256, 1.047, 21.2], [3.706, 7.979, 16.897], [0.687, 9.721, 12.962], [0.377, 7.375, 15.384], [9.28, 9.661, 17.63], [4.248, 1.16, 19.07], [10.074, 1.773, 17.483], [5.216, 6.451, 18.795], [0.472, 2.524, 13.504], [6.234, 8.386, 12.54], [3.361, 1.251, 9.93], [4.639, 6.864, 10.875], [5.616, 5.876, 12.668], [6.921, 7.724, 16.805], [4.747, 9.823, 11.085], [4.174, 0.63, 16.971], [5.8, 2.831, 18.353], [5.78, 5.09, 20.254], [3.286, 6.004, 12.948], [1.078, 0.665, 14.723], [1.097, 3.437, 17.619], [3.54, 8.211, 12.459], [9.604, 4.31, 17.476], [8.468, 6.255, 17.733], [1.533, 8.172, 11.546], [7.508, 7.88, 14.492]]}, "structure_after_r2SCAN": {"cell_angstrom": [10.5, 10.5, 31.0], "elements": "O O Si O Si Si Si O O O O Si O O O O O O O Si O Si O Si O Si Si O O Si O Si O O O O O Si O O Si O Si Si O O Si O O O O Si Si O O O Si O Si O O O O O O O O Si O Si Si O O O O O Hf O O Hf Hf Hf O O Hf O O O O O Hf O O Hf Hf Hf Hf O O O O O Hf O Hf O O O Hf O O O O O O O Hf Hf Hf Hf Hf O Hf Hf O O O O O O Hf O O Hf O O O Hf O O Hf O O O O Tb O Tb O O Tb Tb O Tb O O Tb O O O Tb O O O O Tb O O Tb Tb O Tb O Tb", "tags": "101011100100100101101010100100100100001110111010000001001110011101100010112121111111211222211212121111211221211222221111112121111111211112211111111111111111111111111111111111", "positions_angstrom": [[6.267, 3.756, 12.655], [4.858, 1.587, 7.602], [5.196, 7.165, 9.414], [4.294, 5.002, 6.68], [2.681, 4.77, 11.833], [5.393, 3.15, 11.469], [5.527, 3.373, 16.573], [9.667, 4.363, 6.085], [8.791, 8.791, 8.228], [4.815, 1.716, 11.923], [9.619, 6.216, 7.748], [8.195, 3.984, 6.705], [2.474, 0.215, 12.271], [8.882, 0.385, 5.133], [7.023, 5.058, 6.349], [1.872, 3.52, 12.39], [2.601, 3.229, 5.869], [7.136, 3.749, 16.506], [8.405, 4.961, 10.694], [2.325, 1.642, 5.97], [4.546, 10.15, 14.505], [7.65, 1.052, 5.979], [4.649, 4.67, 16.189], [9.894, 7.629, 8.484], [9.188, 4.085, 13.129], [5.708, 5.776, 6.937], [1.197, 8.036, 6.209], [5.356, 2.183, 15.475], [0.794, 8.129, 7.806], [0.125, 5.529, 6.654], [6.234, 8.433, 9.713], [8.999, 10.402, 8.234], [2.305, 1.253, 7.573], [7.216, 10.575, 11.08], [0.942, 1.291, 5.227], [7.701, 0.554, 7.531], [5.988, 5.991, 8.525], [3.509, 1.893, 8.479], [10.239, 6.318, 12.319], [9.424, 0.234, 9.735], [3.722, 0.668, 11.366], [0.524, 9.231, 5.356], [6.174, 9.316, 11.096], [8.645, 0.865, 10.997], [6.597, -0.062, 16.23], [8.339, 3.732, 8.302], [5.188, 0.567, 15.668], [3.242, 3.494, 8.489], [4.696, 9.592, 7.045], [5.389, 7.23, 6.275], [7.774, 2.646, 5.926], [4.857, 0.524, 6.344], [4.173, 8.086, 6.953], [7.679, 6.309, 12.828], [3.883, 7.493, 8.447], [3.593, 0.827, 5.36], [7.855, 3.652, 9.868], [6.257, 3.314, 10.064], [0.772, 6.79, 11.097], [1.544, 5.079, 7.314], [6.196, 0.616, 5.446], [8.634, 6.06, 15.288], [1.732, 5.548, 10.712], [10.174, 7.336, 10.033], [0.556, 6.672, 5.588], [8.558, 2.425, 10.648], [9.634, 0.729, 12.26], [10.387, 0.167, 5.713], [2.803, 8.039, 6.092], [2.924, 4.26, 7.084], [8.847, 5.39, 12.218], [10.269, 0.291, 7.324], [4.802, 2.647, 22.273], [8.202, 0.894, 22.862], [5.794, 4.381, 23.827], [7.59, 4.463, 19.159], [1.519, 6.128, 24.803], [4.769, 6.101, 22.198], [5.169, 7.026, 14.407], [1.353, 5.794, 20.621], [0.232, 8.524, 18.323], [8.908, 3.948, 15.191], [7.743, 7.823, 19.01], [8.163, 7.812, 22.859], [9.204, 0.879, 24.581], [7.398, 2.639, 21.268], [7.614, 0.85, 18.981], [5.792, 0.881, 23.834], [7.99, 2.629, 24.928], [2.848, 7.879, 24.765], [6.682, 6.133, 23.208], [0.419, 3.811, 15.198], [1.536, 7.071, 19.081], [1.519, 9.625, 24.807], [3.747, 7.854, 22.904], [6.682, 2.63, 23.209], [1.485, 2.726, 20.691], [7.988, 6.123, 24.924], [9.435, 2.721, 19.794], [9.784, 6.274, 20.584], [0.223, 1.002, 21.15], [0.712, 9.189, 16.515], [9.206, 4.379, 24.568], [10.125, 6.931, 17.319], [7.011, 9.494, 18.011], [2.844, 0.877, 24.754], [-0.233, 2.621, 23.865], [1.977, 9.703, 19.021], [6.682, 9.631, 23.212], [8.192, 4.424, 22.851], [2.277, 6.088, 22.895], [7.987, 9.625, 24.934], [-0.234, 6.126, 23.868], [-0.234, 9.625, 23.876], [5.791, 7.881, 23.835], [0.479, 4.374, 25.641], [3.729, 4.365, 22.925], [3.805, 0.907, 22.941], [8.26, 2.679, 18.156], [8.838, 4.42, 20.919], [4.853, 6.683, 16.36], [7.175, 6.043, 21.176], [9.204, 7.879, 24.577], [8.462, 7.83, 20.828], [2.846, 4.381, 24.753], [2.74, 8.025, 21.123], [5.19, 9.638, 18.905], [2.248, 9.706, 22.94], [1.097, 4.392, 19.268], [10.14, 9.004, 20.34], [9.675, 0.25, 15.837], [4.75, 9.625, 22.381], [0.479, 0.879, 25.65], [8.61, 0.985, 20.842], [7.506, 9.673, 21.227], [9.394, 8.962, 14.451], [3.066, 4.357, 20.914], [1.518, 2.626, 24.801], [0.478, 7.873, 25.648], [8.897, 1.906, 14.93], [1.501, 9.868, 20.975], [2.137, 2.134, 18.842], [0.274, 4.158, 21.593], [2.314, 2.64, 22.896], [4.128, 4.188, 11.249], [3.605, 8.055, 19.026], [1.884, 8.366, 14.156], [2.584, 9.819, 15.663], [2.935, 0.905, 21.004], [3.403, 7.914, 16.759], [0.592, 9.628, 12.786], [0.145, 7.274, 15.232], [8.969, 9.558, 17.43], [4.054, 1.113, 18.938], [9.915, 1.611, 17.358], [4.955, 6.288, 18.536], [0.355, 2.458, 13.365], [6.273, 8.52, 12.483], [3.336, 1.247, 9.917], [4.672, 6.827, 10.882], [5.504, 5.74, 12.601], [6.624, 7.639, 16.62], [4.574, 9.78, 11.154], [3.997, 0.575, 16.828], [5.313, 2.935, 18.169], [5.484, 4.851, 19.963], [3.179, 5.9, 12.902], [0.859, 0.61, 14.683], [0.917, 3.296, 17.376], [3.621, 8.177, 12.728], [9.404, 4.161, 17.261], [8.158, 6.092, 17.554], [1.624, 8.075, 11.55], [7.328, 7.926, 14.363]]}, "notes_on_the_results": {"known_limit": "Where our DFT code holds a lanthanide's 4f shell in the core, it uses pslibrary's PAW files with an added f projector. That projector was set by agreement with VASP, so a repeat in VASP isn't wholly independent. "}, "run_times": ["melt and quench of 2 cells with the learned potential PET-MAD, 64 runs (174 atoms): 2,714 to 5,619 s each on 4 vCPUs (AMD EPYC, Intel Xeon).", "r²SCAN relaxation in our DFT code, 128 runs (174 atoms): 144 to 793 s each on 16 vCPUs (AMD EPYC, Intel Xeon).", "HSE06 single point in our DFT code, 4 runs (174 atoms): 538 to 1,112 s each on 16 vCPUs (AMD EPYC, Intel Xeon)."]}